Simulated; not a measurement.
{"formula": "CdCr2Se3S", "space_group": "Imm2", "property": "band gap", "method": {"name": "HSE06, without phonons or spin–orbit coupling", "program": "dft", "known_error": "In our tests on 44 magnetic insulators of 3d metals, HSE06 missed the measured gap, mostly an edge of absorption, by 0.7 eV on average, and was usually too wide."}, "notes": ["The least direct gap is taken within one spin.", "HSE06 can open a false gap in a magnetic chalcogenide, pnictide or intermetallic compound of V, Cr, Fe, Co or Ni that is really a metal, or make a real gap far too wide: in one of our tests three times the measured one.", "Coordinates of k are in the reciprocal axes of the conventional cell.", "The remaining notes are on the crystal's structure and ground state.", "r²SCAN can choose the wrong magnetic order, or give one to a crystal that really has none."], "structure": {"cell": {"a": 7.564, "b": 7.534, "c": 10.679}, "sites": [["Cd", "2a", 0, 0, 0], ["Cd", "2b", 0, 0.5, 0.2262], ["Cr", "4c", 0.2515, 0, 0.3526], ["Cr", "4d", 0, 0.2572, 0.6069], ["Se", "4c", 0.2183, 0, 0.5894], ["Se", "4d", 0, 0.2232, 0.3686], ["Se", "4d", 0, 0.2738, 0.8451], ["S", "4c", 0.2853, 0, 0.1248]], "relaxed_in": "r²SCAN", "starting_structure": "a calculated one from the Materials Project"}, "values": {"band_gap_eV": 1.33, "gap_type": "indirect", "valence_top_at": "Γ", "conduction_bottom_at": "zone-boundary point k = (0, 0, 1)", "least_direct_gap_eV": 1.7, "least_direct_gap_at": "Γ"}, "ground_state": {"method": "r²SCAN", "program": "dft", "energy_above_hull_meV_per_atom": 8, "band_gap_eV": 0.93, "magnetic_order": "ferromagnetic"}, "notes_on_the_results": {"notes": ["Both edges belong to the majority spin."]}, "run_times": {"this_property": ["HSE06 single point with band energies, 2 runs (14 atoms, 3×3×3 k-mesh, bands at 8 k-points, spin-polarised): 1.7 to 2.0 min each on 16 vCPUs (Intel Xeon).", "PBEsol+U single point, 6 runs (14 atoms, 2×2×2 k-mesh, spin-polarised): 13 to 16 s each on 4 vCPUs (Intel Xeon), summing to 88 s.", "PBEsol+U search for the lowest filling of the orbitals (14 atoms, 2×2×2 k-mesh, spin-polarised, light settings): 19 s on 4 vCPUs (Intel Xeon).", "Together these used 66 vCPU-minutes."]}}